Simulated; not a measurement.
{"formula": "Eu3Ni4Ga4", "space_group": "I-43m", "property": "plasma frequency and Fermi velocity", "method": {"name": "r²SCAN", "program": "The DFT code and BoltzTraP2 26.3.1", "known_error": "In our tests on 28 metals, its plasma frequencies missed the measured ones by 13% in the median and were mostly too high, most of all in the magnets Fe and FeSn, at 1.7 and 2.6 times the measured."}, "notes": ["BoltzTraP2 interpolated the bands from 366 irreducible k-points. The sums over the Fermi surface are at 300 K, without spin–orbit coupling. The plasma frequency is Drude's, unscreened. All electrons are taken to have one mean free path λ, which isn't calculated. Correlations that make electrons heavier are left out.", "These are the figures of the magnetic order that is given, and can change much with that order.", "The remaining notes are on the crystal's structure and ground state.", "r²SCAN puts Eu's filled 4f levels too high, which narrows the gap of a compound of divalent Eu or closes it, and its volume can be 5% too small.", "A non-collinear magnetic order, of which none was calculated, may be lower.", "r²SCAN can choose the wrong magnetic order in a metal."], "caution": "The crystal's structure or ground state is in some doubt; see the notes after the results.", "structure": {"cell": {"a": 7.412}, "sites": [["Eu", "6b", 0, 0.5, 0.5], ["Ni", "8c", 0.121, 0.121, 0.121], ["Ga", "8c", 0.3038, 0.3038, 0.3038]], "relaxed_in": "r²SCAN", "starting_structure": "a measured one from the Crystallography Open Database"}, "values": {"plasma_frequency_eV": 1.89, "rms_fermi_velocity_1e5_m_per_s": 1.9, "resistivity_times_mean_free_path_1e-16_ohm_m2": 28.9}, "ground_state": {"method": "r²SCAN", "program": "dft", "energy_above_hull_meV_per_atom": 0, "magnetic_order": "antiferromagnetic", "kind_of_order_is_decided_in_this_method": false}, "notes_on_the_results": {"notes": ["On their own k-mesh, these sums have 0.70 states per eV and atom at the Fermi level.", "The remaining notes are on the crystal's structure and ground state.", "The magnetic order is undecided, since the lowest states are too close to rank with confidence."]}, "run_times": {"this_property": ["r²SCAN single point with band energies, 11 runs (22 atoms, 256 k-points, spin-polarised): from 73 s (bands at 39 k-points) to 3.5 min (bands at 183 k-points) on 16 vCPUs (AMD EPYC), summing to 31 min.", "BoltzTraP2, band interpolation and Boltzmann transport, 4 runs (22 atoms, 60 bands): from 6 s (150 irreducible k-points) to 9 s (366 irreducible k-points) on 4 vCPUs (AMD EPYC), summing to 30 s.", "Together these used 8.2 vCPU-hours."]}}